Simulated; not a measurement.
{"series": "the step X• + NH₃ → X–NH₂ + H (X is the site's own atom), at the dangling bonds in a stack of nitrided SiO₂ on 4H-SiC(11-20)", "what_changes": "the site", "about": "These values are gathered from the members' own records, and the series may have further members that aren't given here. A pair of members is compared in the methods that have both. The methods disagree on it if two put it in opposite orders, each by more than any stated margin, and it's otherwise too close to tell if one is within that margin. Signs are counted likewise. A percentage is null where the mean size is within the margin. Agreement between methods doesn't show that they're right.", "quantities": [{"quantity": "the barrier from the start, in eV", "methods_and_checks": ["Plane-wave PAW DFT, with waves that fade out about a cutoff of 510 eV and end at 561, the one k-point (¼, ¼, ¼) and 0.01 eV of Gaussian smearing. A learned potential proposed each route, and r²SCAN and HSE06 each relaxed its ends and its elastic band, unless a member's note says otherwise. The other hybrids are single points on HSE06's path, and the other functionals on r²SCAN's. Each member has its own lowest route, so the partner atoms can differ, as well as what the series changes. A route has a start and an end. Each is this route's own local minimum, with the reactants or the products side by side, and their lowest form can lie well under it. A site alone was relaxed once from the clean stack's structure, with no search for lower forms. Against 10 measured activation energies of H₂'s reaction with dangling bonds and of the H's loss, with zero-point terms, HSE06 was 0.35 eV off on average (16% of their size). That missed our marks, but beat predicting no change between like cases. The others' mean misses were: HISS 0.36 eV (17%), r²SCAN 0.39 eV (18%). At the Si and Ge of a channel, its barriers counted from H₂ in the gas were on average 0.33 eV too low (21%), and its energies to free an H atom 0.48 eV too high (18%). Some of the measured barriers count from H₂ dissolved in the oxide, which could move that first error by 0.1 eV (6%) either way. Those are all in Si, SiGe, SiC or SiO₂, and no other material's, passivant's or step's energy was checked."], "members": [{"member": "a dangling bond on Si, backed by two C and one N, at H162, 0.6 Å into the 4H-SiC from interface 1, 4H-SiC(11-20) under nitrided SiO₂", "note": "In HSE06 and r²SCAN the step between the relaxed ends differs from its name, as Si157–N252 is bonded at both ends.", "HSE06": 1.37, "HISS": 1.4, "LC-ωPBE": 1.37, "r²SCAN": 1.24, "r²SCAN+rVV10": 1.21, "RPBE": 1.34}, {"member": "a dangling bond on Si, backed by two C and one N, at H164, 0.6 Å into the 4H-SiC from interface 2, 4H-SiC(11-20) under nitrided SiO₂", "note": "In HSE06 and r²SCAN the step between the relaxed ends differs from its name, as Si1–N252 is bonded at both ends. In HSE06 the program warned that an end may lie above its minimum, which would make the barrier from it too low.", "HSE06": 1.78, "HISS": 1.82, "LC-ωPBE": 1.67, "r²SCAN": 1.71, "r²SCAN+rVV10": 1.7, "RPBE": 1.73}], "agreement": {"margin": 0.05, "all methods": {"on_each_member's_sign": {"agree": 2, "disagree": 0}, "on_each_pair's_order": {"agree": 1, "disagree": 0}}, "HISS against HSE06": {"on_each_member's_sign": {"agree": 2, "disagree": 0}, "on_each_pair's_order": {"agree": 1, "disagree": 0}, "mean_difference": 0.035, "mean_absolute_difference_as_percent_of_the_mean_size": 2.2, "mean_absolute_difference_in_changes_between_members_as_percent_of_their_mean_size": 2.4}, "LC-ωPBE against HSE06": {"on_each_member's_sign": {"agree": 2, "disagree": 0}, "on_each_pair's_order": {"agree": 1, "disagree": 0}, "mean_difference": -0.055, "mean_absolute_difference_as_percent_of_the_mean_size": 3.5, "mean_absolute_difference_in_changes_between_members_as_percent_of_their_mean_size": 26.8}, "r²SCAN against HSE06": {"on_each_member's_sign": {"agree": 2, "disagree": 0}, "on_each_pair's_order": {"agree": 1, "disagree": 0}, "mean_difference": -0.1, "mean_absolute_difference_as_percent_of_the_mean_size": 6.3, "mean_absolute_difference_in_changes_between_members_as_percent_of_their_mean_size": 14.6}, "r²SCAN+rVV10 against HSE06": {"on_each_member's_sign": {"agree": 2, "disagree": 0}, "on_each_pair's_order": {"agree": 1, "disagree": 0}, "mean_difference": -0.12, "mean_absolute_difference_as_percent_of_the_mean_size": 7.6, "mean_absolute_difference_in_changes_between_members_as_percent_of_their_mean_size": 19.5}, "RPBE against HSE06": {"on_each_member's_sign": {"agree": 2, "disagree": 0}, "on_each_pair's_order": {"agree": 1, "disagree": 0}, "mean_difference": -0.04, "mean_absolute_difference_as_percent_of_the_mean_size": 2.5, "mean_absolute_difference_in_changes_between_members_as_percent_of_their_mean_size": 4.9}}}, {"quantity": "the reverse barrier, in eV", "methods_and_checks": ["Plane-wave PAW DFT, with waves that fade out about a cutoff of 510 eV and end at 561, the one k-point (¼, ¼, ¼) and 0.01 eV of Gaussian smearing. A learned potential proposed each route, and r²SCAN and HSE06 each relaxed its ends and its elastic band, unless a member's note says otherwise. The other hybrids are single points on HSE06's path, and the other functionals on r²SCAN's. Each member has its own lowest route, so the partner atoms can differ, as well as what the series changes. A route has a start and an end. Each is this route's own local minimum, with the reactants or the products side by side, and their lowest form can lie well under it. A site alone was relaxed once from the clean stack's structure, with no search for lower forms. Against 10 measured activation energies of H₂'s reaction with dangling bonds and of the H's loss, with zero-point terms, HSE06 was 0.35 eV off on average (16% of their size). That missed our marks, but beat predicting no change between like cases. The others' mean misses were: HISS 0.36 eV (17%), r²SCAN 0.39 eV (18%). At the Si and Ge of a channel, its barriers counted from H₂ in the gas were on average 0.33 eV too low (21%), and its energies to free an H atom 0.48 eV too high (18%). Some of the measured barriers count from H₂ dissolved in the oxide, which could move that first error by 0.1 eV (6%) either way. Those are all in Si, SiGe, SiC or SiO₂, and no other material's, passivant's or step's energy was checked."], "members": [{"member": "a dangling bond on Si, backed by two C and one N, at H162, 0.6 Å into the 4H-SiC from interface 1, 4H-SiC(11-20) under nitrided SiO₂", "note": "In HSE06 and r²SCAN the step between the relaxed ends differs from its name, as Si157–N252 is bonded at both ends.", "HSE06": 0.25, "HISS": 0.47, "LC-ωPBE": 0.54, "r²SCAN": 0.24, "r²SCAN+rVV10": 0.24, "RPBE": 0.01}, {"member": "a dangling bond on Si, backed by two C and one N, at H164, 0.6 Å into the 4H-SiC from interface 2, 4H-SiC(11-20) under nitrided SiO₂", "note": "In HSE06 and r²SCAN the step between the relaxed ends differs from its name, as Si1–N252 is bonded at both ends. In HSE06 the program warned that an end may lie above its minimum, which would make the barrier from it too low.", "HSE06": 0.54, "HISS": 0.76, "LC-ωPBE": 0.71, "r²SCAN": 0.56, "r²SCAN+rVV10": 0.57, "RPBE": 0.33}], "agreement": {"margin": 0.05, "all methods": {"on_each_member's_sign": {"agree": 1, "disagree": 0, "too_close_to_tell": 1}, "on_each_pair's_order": {"agree": 1, "disagree": 0}}, "HISS against HSE06": {"on_each_member's_sign": {"agree": 2, "disagree": 0}, "on_each_pair's_order": {"agree": 1, "disagree": 0}, "mean_difference": 0.22, "mean_absolute_difference_as_percent_of_the_mean_size": 55.7, "mean_absolute_difference_in_changes_between_members_as_percent_of_their_mean_size": 0.0}, "LC-ωPBE against HSE06": {"on_each_member's_sign": {"agree": 2, "disagree": 0}, "on_each_pair's_order": {"agree": 1, "disagree": 0}, "mean_difference": 0.23, "mean_absolute_difference_as_percent_of_the_mean_size": 58.2, "mean_absolute_difference_in_changes_between_members_as_percent_of_their_mean_size": 41.4}, "r²SCAN against HSE06": {"on_each_member's_sign": {"agree": 2, "disagree": 0}, "on_each_pair's_order": {"agree": 1, "disagree": 0}, "mean_difference": 0.005, "mean_absolute_difference_as_percent_of_the_mean_size": 3.8, "mean_absolute_difference_in_changes_between_members_as_percent_of_their_mean_size": 10.3}, "r²SCAN+rVV10 against HSE06": {"on_each_member's_sign": {"agree": 2, "disagree": 0}, "on_each_pair's_order": {"agree": 1, "disagree": 0}, "mean_difference": 0.01, "mean_absolute_difference_as_percent_of_the_mean_size": 5.1, "mean_absolute_difference_in_changes_between_members_as_percent_of_their_mean_size": 13.8}, "RPBE against HSE06": {"on_each_member's_sign": {"agree": 1, "disagree": 0, "too_close_to_tell": 1}, "on_each_pair's_order": {"agree": 1, "disagree": 0}, "mean_difference": -0.225, "mean_absolute_difference_as_percent_of_the_mean_size": 57.0, "mean_absolute_difference_in_changes_between_members_as_percent_of_their_mean_size": 10.3}}}, {"quantity": "the reaction energy, in eV", "methods_and_checks": ["Plane-wave PAW DFT, with waves that fade out about a cutoff of 510 eV and end at 561, the one k-point (¼, ¼, ¼) and 0.01 eV of Gaussian smearing. A learned potential proposed each route, and r²SCAN and HSE06 each relaxed its ends and its elastic band, unless a member's note says otherwise. The other hybrids are single points on HSE06's path, and the other functionals on r²SCAN's. Each member has its own lowest route, so the partner atoms can differ, as well as what the series changes. A route has a start and an end. Each is this route's own local minimum, with the reactants or the products side by side, and their lowest form can lie well under it. A site alone was relaxed once from the clean stack's structure, with no search for lower forms. Against 10 measured activation energies of H₂'s reaction with dangling bonds and of the H's loss, with zero-point terms, HSE06 was 0.35 eV off on average (16% of their size). That missed our marks, but beat predicting no change between like cases. The others' mean misses were: HISS 0.36 eV (17%), r²SCAN 0.39 eV (18%). At the Si and Ge of a channel, its barriers counted from H₂ in the gas were on average 0.33 eV too low (21%), and its energies to free an H atom 0.48 eV too high (18%). Some of the measured barriers count from H₂ dissolved in the oxide, which could move that first error by 0.1 eV (6%) either way. Those are all in Si, SiGe, SiC or SiO₂, and no other material's, passivant's or step's energy was checked."], "members": [{"member": "a dangling bond on Si, backed by two C and one N, at H162, 0.6 Å into the 4H-SiC from interface 1, 4H-SiC(11-20) under nitrided SiO₂", "note": "In HSE06 and r²SCAN the step between the relaxed ends differs from its name, as Si157–N252 is bonded at both ends.", "HSE06": 1.12, "HISS": 0.93, "LC-ωPBE": 0.84, "r²SCAN": 0.99, "r²SCAN+rVV10": 0.98, "RPBE": 1.33}, {"member": "a dangling bond on Si, backed by two C and one N, at H164, 0.6 Å into the 4H-SiC from interface 2, 4H-SiC(11-20) under nitrided SiO₂", "note": "In HSE06 and r²SCAN the step between the relaxed ends differs from its name, as Si1–N252 is bonded at both ends. In HSE06 the program warned that an end may lie above its minimum, which would make the barrier from it too low.", "HSE06": 1.24, "HISS": 1.06, "LC-ωPBE": 0.96, "r²SCAN": 1.15, "r²SCAN+rVV10": 1.14, "RPBE": 1.4}], "agreement": {"margin": 0.05, "all methods": {"on_each_member's_sign": {"agree": 2, "disagree": 0}, "on_each_pair's_order": {"agree": 1, "disagree": 0}}, "HISS against HSE06": {"on_each_member's_sign": {"agree": 2, "disagree": 0}, "on_each_pair's_order": {"agree": 1, "disagree": 0}, "mean_difference": -0.185, "mean_absolute_difference_as_percent_of_the_mean_size": 15.7, "mean_absolute_difference_in_changes_between_members_as_percent_of_their_mean_size": 8.3}, "LC-ωPBE against HSE06": {"on_each_member's_sign": {"agree": 2, "disagree": 0}, "on_each_pair's_order": {"agree": 1, "disagree": 0}, "mean_difference": -0.28, "mean_absolute_difference_as_percent_of_the_mean_size": 23.7, "mean_absolute_difference_in_changes_between_members_as_percent_of_their_mean_size": 0.0}, "r²SCAN against HSE06": {"on_each_member's_sign": {"agree": 2, "disagree": 0}, "on_each_pair's_order": {"agree": 1, "disagree": 0}, "mean_difference": -0.11, "mean_absolute_difference_as_percent_of_the_mean_size": 9.3, "mean_absolute_difference_in_changes_between_members_as_percent_of_their_mean_size": 33.3}, "r²SCAN+rVV10 against HSE06": {"on_each_member's_sign": {"agree": 2, "disagree": 0}, "on_each_pair's_order": {"agree": 1, "disagree": 0}, "mean_difference": -0.12, "mean_absolute_difference_as_percent_of_the_mean_size": 10.2, "mean_absolute_difference_in_changes_between_members_as_percent_of_their_mean_size": 33.3}, "RPBE against HSE06": {"on_each_member's_sign": {"agree": 2, "disagree": 0}, "on_each_pair's_order": {"agree": 1, "disagree": 0}, "mean_difference": 0.185, "mean_absolute_difference_as_percent_of_the_mean_size": 15.7, "mean_absolute_difference_in_changes_between_members_as_percent_of_their_mean_size": 41.7}}}, {"quantity": "the top's height over the separated reactants, with the site neutral, any molecule in the gas and any carrier at the band edge of 4H-SiC, in eV", "methods_and_checks": ["Plane-wave PAW DFT, with waves that fade out about a cutoff of 510 eV and end at 561, the one k-point (¼, ¼, ¼) and 0.01 eV of Gaussian smearing. A learned potential proposed each route, and r²SCAN and HSE06 each relaxed its ends and its elastic band, unless a member's note says otherwise. The other hybrids are single points on HSE06's path, and the other functionals on r²SCAN's. Each member has its own lowest route, so the partner atoms can differ, as well as what the series changes. A route has a start and an end. Each is this route's own local minimum, with the reactants or the products side by side, and their lowest form can lie well under it. A site alone was relaxed once from the clean stack's structure, with no search for lower forms. Against 10 measured activation energies of H₂'s reaction with dangling bonds and of the H's loss, with zero-point terms, HSE06 was 0.35 eV off on average (16% of their size). That missed our marks, but beat predicting no change between like cases. The others' mean misses were: HISS 0.36 eV (17%), r²SCAN 0.39 eV (18%). At the Si and Ge of a channel, its barriers counted from H₂ in the gas were on average 0.33 eV too low (21%), and its energies to free an H atom 0.48 eV too high (18%). Some of the measured barriers count from H₂ dissolved in the oxide, which could move that first error by 0.1 eV (6%) either way. Those are all in Si, SiGe, SiC or SiO₂, and no other material's, passivant's or step's energy was checked."], "members": [{"member": "a dangling bond on Si, backed by two C and one N, at H162, 0.6 Å into the 4H-SiC from interface 1, 4H-SiC(11-20) under nitrided SiO₂", "note": "In HSE06 and r²SCAN the step between the relaxed ends differs from its name, as Si157–N252 is bonded at both ends.", "HSE06": 0.93, "HISS": 0.97, "LC-ωPBE": 1.04, "r²SCAN": 0.61, "r²SCAN+rVV10": 0.31, "RPBE": 1.4}, {"member": "a dangling bond on Si, backed by two C and one N, at H164, 0.6 Å into the 4H-SiC from interface 2, 4H-SiC(11-20) under nitrided SiO₂", "note": "In HSE06 and r²SCAN the step between the relaxed ends differs from its name, as Si1–N252 is bonded at both ends. In HSE06 the program warned that an end may lie above its minimum, which would make the barrier from it too low.", "HSE06": 1.36, "HISS": 1.39, "LC-ωPBE": 1.35, "r²SCAN": 1.11, "r²SCAN+rVV10": 0.83, "RPBE": 1.88}], "agreement": {"margin": 0.05, "all methods": {"on_each_member's_sign": {"agree": 2, "disagree": 0}, "on_each_pair's_order": {"agree": 1, "disagree": 0}}, "HISS against HSE06": {"on_each_member's_sign": {"agree": 2, "disagree": 0}, "on_each_pair's_order": {"agree": 1, "disagree": 0}, "mean_difference": 0.035, "mean_absolute_difference_as_percent_of_the_mean_size": 3.1, "mean_absolute_difference_in_changes_between_members_as_percent_of_their_mean_size": 2.3}, "LC-ωPBE against HSE06": {"on_each_member's_sign": {"agree": 2, "disagree": 0}, "on_each_pair's_order": {"agree": 1, "disagree": 0}, "mean_difference": 0.05, "mean_absolute_difference_as_percent_of_the_mean_size": 5.2, "mean_absolute_difference_in_changes_between_members_as_percent_of_their_mean_size": 27.9}, "r²SCAN against HSE06": {"on_each_member's_sign": {"agree": 2, "disagree": 0}, "on_each_pair's_order": {"agree": 1, "disagree": 0}, "mean_difference": -0.285, "mean_absolute_difference_as_percent_of_the_mean_size": 24.9, "mean_absolute_difference_in_changes_between_members_as_percent_of_their_mean_size": 16.3}, "r²SCAN+rVV10 against HSE06": {"on_each_member's_sign": {"agree": 2, "disagree": 0}, "on_each_pair's_order": {"agree": 1, "disagree": 0}, "mean_difference": -0.575, "mean_absolute_difference_as_percent_of_the_mean_size": 50.2, "mean_absolute_difference_in_changes_between_members_as_percent_of_their_mean_size": 20.9}, "RPBE against HSE06": {"on_each_member's_sign": {"agree": 2, "disagree": 0}, "on_each_pair's_order": {"agree": 1, "disagree": 0}, "mean_difference": 0.495, "mean_absolute_difference_as_percent_of_the_mean_size": 43.2, "mean_absolute_difference_in_changes_between_members_as_percent_of_their_mean_size": 11.6}}}]}